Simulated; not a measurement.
{"formula": "Cu2ZnSnSeS3", "space_group": "P1", "property": "refractive index and optical absorption", "method": {"name": "r²SCAN by independent particles, moved to HSE06's gap, without excitons, local fields, phonons or spin–orbit coupling", "program": "dft", "known_error": "In our tests on 54 crystals with direct gaps over 1.2 eV, it missed the refractive index measured below the gap by 3% on average, while Abbe numbers were about a quarter too high, and absorption near the edge was often only half the measured."}, "notes": ["The onsets share the error of HSE06's gap. In our tests on 80 compounds of Cu or Ag, HSE06 missed the measured gap by 0.35 eV on average, and was usually too narrow.", "The remaining notes are on the crystal's structure and ground state.", "r²SCAN puts Cu's and Ag's filled d levels too high, so such a compound's gap is typically 0.6 to 1.1 eV too narrow, and can close."], "caution": "Some of these results are doubtful; see the notes after them.", "structure": {"cell": {"a": 5.484, "b": 5.479, "c": 6.722, "alpha": 114.16, "beta": 114.22, "gamma": 89.84}, "sites": [["Cu", "1a", 0, 0, 0], ["Cu", "1a", 0.2061, 0.736, 0.4715], ["Zn", "1a", 0.4732, 0.5179, 0.9916], ["Sn", "1a", 0.7311, 0.2601, 0.4845], ["Se", "1a", 0.5979, 0.1151, 0.7468], ["S", "1a", 0.1143, 0.6496, 0.7428], ["S", "1a", 0.3364, 0.3847, 0.2277], ["S", "1a", 0.8604, 0.8702, 0.2272]], "relaxed_in": "r²SCAN", "starting_structure": "a calculated one from the Materials Project"}, "values": {"refractive_index_at_long_wavelengths": 2.88, "electronic_permittivity": 8.32, "refractive_index_at_589_nm": 3.32, "refractive_index_at_589_nm_by_polarisation": {"at 25° from c": 3.26, "at 45° from a": 3.33, "at 45° from b": 3.38}, "birefringence_at_long_wavelengths": 0.044, "birefringence_at_589_nm": 0.13, "abbe_number": null, "onset_of_direct_absorption_at_1_per_μm_eV": 1.21, "onset_above_band_gap_eV": 0.05, "onset_of_direct_absorption_at_10_per_μm_eV": 2.05, "direct_absorption_at_589_nm_per_μm": 11, "efficiency_of_an_ideal_solar_cell_0.5_μm_thick_by_direct_absorption_percent": 31.7}, "ground_state": {"method": "r²SCAN", "program": "dft", "energy_above_hull_meV_per_atom": 13, "magnetic_order": "none"}, "notes_on_the_results": {"notes": ["Every transition is moved up by 0.79 eV, which makes the least direct gap 1.16 eV, as in HSE06. That is also its band gap.", "The transition across r²SCAN's least direct gap, at Γ, is allowed: its Kane energy 2|p|²/m is 1.26 eV, as a mean over polarisations. Another strong transition lies only 0.09 eV higher, and isn't counted.", "Some polarisation reaches 1 per μm at 1.17 eV, and at 1.27 eV all of them do, a spread of 0.11 eV. The first polarisation lies at 34° from c and the last at 31° from a, 90° apart.", "Up to 8 eV, the mean ε₂, smoothed, has peaks of 7.4 at 2.4 eV, 8.7 at 5.4 eV and 9.4 at 7.2 eV.", "Light of 589 nm lies above the direct gap, so the index there is the real part of a complex one, which we haven't tested and which can change fast with the wavelength. The mean index doesn't rise from 656 nm to 486, where it is 3.20 and 2.71, so it has no Abbe number.", "Sunlight (AM1.5G) offers 41.9 mA/cm² above the band gap of 1.16 eV, of which a film 500 nm thick on a mirror, with no reflection at its front, absorbs 39.7. With only the radiative loss of a perfect absorber with that gap, a film's efficiency would be 31.7%. That is as uncertain as the absorption near the edge.", "The shift exceeds the gap that it corrects, so the strength of the absorption near the edge is uncertain."]}, "run_times": {"this_property": ["HSE06 single point with band energies (8 atoms, 100 k-points, bands at 2 k-points): 38 s on 16 vCPUs (AMD EPYC).", "r²SCAN single point with independent-particle optics, 2 runs (8 atoms, 240 k-points): 56 s (1 k-point for the optics, 11 empty bands) and 12 min (33 empty bands) on 4 vCPUs (AMD EPYC).", "Together these used 64 vCPU-minutes."]}}